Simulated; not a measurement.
{"material": "amorphous Ca₀.₈Ge₀.₂O₁.₂ on SiGe", "family": "amorphous insulators on silicon, germanium and other cubic channels", "design": {"channel": "SiGe", "host": "Ca", "guest": "Ge", "share": 0.2, "nitrogen": 0}, "what": "one cell of amorphous Ca₀.₈Ge₀.₂O₁.₂", "formula": "Ca40Ge10O60", "method": "Quenched from the melt with the learned potential PET-MAD, which also gave the vibrations, and relaxed with its cell in r²SCAN (our DFT code). The gap with vibrations is from one snapshot, so its difference from the gap at rest is noisy. A gap is at Γ. It passes over one filled level for every 20 anions, and up to as many empty ones that are spread over fewer than ten atoms. Our DFT code is version 0.2.0, and VASP is version 6.6.1, in our patched build r10. PET-MAD gives forces in two ways, as the gradient of its energy and by a quicker direct prediction, which needn't agree with it. This cell was quenched with the gradient, and the glasses in the method's own check against measurements with the direct forces. The optical permittivity is from r²SCAN in VASP.", "check_against_measurements": {"summary": "This method failed its check, against internal photoemission from one group on 12 channels and photoemission from seven groups on silicon. Between channels, a change in the insulator's conduction edge over the channel's valence edge was 0.68 eV off (root mean square), where 0.5 was allowed and predicting no change gives 0.70. A change of insulator was 0.69 eV off for electrons, against 0.64, and 0.87 for holes, against 0.92. Without silica, both were about twice as far off as predicting no change. Against internal photoemission, the conduction edges of insulators other than silica lay 0.5 eV too low on silicon, on average, and 0.5 eV too high on germanium. Barriers for holes were 0.7 eV too high on average, and Al₂O₃'s and HfO₂'s on silicon 0.9 to 2.3 eV too high. Nine of the alloy channels weren't compared, SiGe among them. The channel's gap, which the barrier for electrons subtracts, is unchecked, as are the density, the permittivity and the bonds.", "properties": {}}, "caveats": ["By our own rule, a cell is partly crystallised if its cations' strongest Bragg peak is over half a perfect crystal's. Glassy ones have 0.15 to 0.4 of it, and some lie between.", "The hybrid's gaps of these glasses can miss those of real films by about 2 eV either way. Silica's is 9.9 eV against a measured 8.9 (Afanas'ev and Stesmans, 2000)."], "quench_ps": 14.1, "partly_crystallised": false, "density_g_cm3": 3.208, "optical_permittivity_zz": 3.06, "gap_ev": {"r2scan": 3.205, "hse06": 4.218, "dielectric_dependent_pbe0": 5.635, "dielectric_dependent_pbe0_with_vibrations": 5.457}, "cations": {"Ca": {"anions_around": 5.35, "median_bond_angstrom": 2.346}, "Ge": {"anions_around": 4.1, "median_bond_angstrom": 1.768}}, "largest_force_left_ev_angstrom": 0.021, "structure_from_learned_potential": {"lattice_angstrom": [[11.961, 0.0, 0.0], [0.0, 11.961, 0.0], [0.0, 0.0, 11.961]], "sites_fractional": [["O", 0.5653, 0.6652, 0.8131], ["Ca", 0.042, 0.0308, 0.9636], ["O", 0.209, 0.804, 0.3041], ["O", 0.0369, 0.1354, 0.8027], ["O", 0.9928, 0.8107, 0.1911], ["Ca", 0.2714, 0.119, 0.0953], ["Ca", 0.6471, 0.4035, 0.9412], ["Ca", 0.4552, 0.4778, 0.7691], ["Ca", 0.174, 0.5359, 0.7801], ["O", 0.8963, 0.2687, 0.6464], ["Ca", 0.3585, 0.7226, 0.2033], ["O", 0.7537, 0.5066, 0.8245], ["O", 0.8054, 0.3179, 0.9816], ["O", 0.9103, 0.646, 0.9914], ["O", 0.2104, 0.0549, 0.6029], ["Ge", 0.4847, 0.5898, 0.0411], ["Ca", 0.0795, 0.9402, 0.6924], ["O", 0.4203, 0.5445, 0.1727], ["Ge", 0.9868, 0.4149, 0.6226], ["O", 0.3304, 0.6414, 0.789], ["Ca", 0.7166, 0.6654, 0.9351], ["Ca", 0.3534, 0.3748, 0.3311], ["Ca", 0.0134, 0.6201, 0.1536], ["O", 0.4496, 0.4743, 0.9559], ["O", 0.6614, 0.9383, 0.667], ["O", 0.2893, 0.3885, 0.7314], ["Ge", 0.9129, 0.1453, 0.7262], ["Ca", 0.6932, 0.2821, 0.3903], ["O", 0.2963, 0.1642, 0.9183], ["O", 0.6208, 0.6483, 0.376], ["Ca", 0.7575, 0.9178, 0.8247], ["Ca", 0.9907, 0.0868, 0.2229], ["O", 0.9214, 0.035, 0.6252], ["O", 0.3852, 0.2641, 0.1715], ["O", 0.6272, 0.5648, 0.0665], ["Ca", 0.9503, 0.8059, 0.3783], ["O", 0.6625, 0.2324, 0.5618], ["Ca", 0.5237, 0.906, 0.9871], ["O", 0.0928, 0.5347, 0.6025], ["O", 0.4557, 0.0532, 0.1261], ["Ca", 0.5035, 0.9943, 0.3092], ["O", 0.842, 0.7375, 0.7802], ["O", 0.9948, 0.605, 0.3464], ["O", 0.413, 0.8616, 0.813], ["Ca", 0.9681, 0.6803, 0.6346], ["Ca", 0.6243, 0.1194, 0.7119], ["Ca", 0.1678, 0.2757, 0.8331], ["Ca", 0.7801, 0.9213, 0.5359], ["O", 0.5925, 0.2548, 0.0603], ["O", 0.0263, 0.406, 0.7665], ["O", 0.5207, 0.8162, 0.2399], ["Ca", 0.831, 0.8756, 0.1037], ["O", 0.5788, 0.0595, 0.8915], ["Ca", 0.4755, 0.2091, 0.9068], ["Ca", 0.5023, 0.3141, 0.5711], ["O", 0.8647, 0.493, 0.5856], ["O", 0.4654, 0.7324, 0.6113], ["Ge", 0.0948, 0.3505, 0.1041], ["Ge", 0.135, 0.8394, 0.1784], ["O", 0.7749, 0.4346, 0.2994], ["O", 0.0732, 0.6983, 0.8186], ["Ge", 0.6378, 0.7865, 0.3269], ["Ge", 0.3337, 0.1093, 0.5402], ["Ca", 0.809, 0.5866, 0.4158], ["Ca", 0.1782, 0.9322, 0.4425], ["O", 0.9715, 0.426, 0.1309], ["O", 0.4374, 0.0997, 0.6449], ["O", 0.774, 0.7983, 0.276], ["O", 0.0882, 0.8001, 0.543], ["O", 0.4276, 0.7226, 0.022], ["Ca", 0.6064, 0.5031, 0.2526], ["O", 0.5682, 0.3108, 0.7849], ["Ca", 0.988, 0.4073, 0.3376], ["Ca", 0.7279, 0.3715, 0.682], ["O", 0.83, 0.7417, 0.5234], ["O", 0.5279, 0.3985, 0.3896], ["Ca", 0.9734, 0.1602, 0.4813], ["O", 0.9109, 0.2314, 0.3184], ["O", 0.1516, 0.4082, 0.9783], ["O", 0.6939, 0.8438, 0.9831], ["Ge", 0.9496, 0.741, 0.8846], ["Ca", 0.2265, 0.3942, 0.5586], ["O", 0.9378, 0.8797, 0.9274], ["O", 0.6191, 0.8958, 0.427], ["Ca", 0.244, 0.7744, 0.9088], ["O", 0.8704, 0.0582, 0.0863], ["Ca", 0.8246, 0.3077, 0.1633], ["O", 0.3298, 0.2455, 0.4855], ["O", 0.0507, 0.3388, 0.5089], ["O", 0.5919, 0.1623, 0.2805], ["O", 0.0922, 0.2047, 0.0926], ["O", 0.1513, 0.9778, 0.1347], ["Ca", 0.701, 0.6296, 0.6791], ["Ca", 0.9121, 0.4507, 0.9158], ["Ca", 0.1577, 0.6404, 0.4494], ["Ca", 0.4826, 0.577, 0.4894], ["O", 0.3046, 0.5212, 0.4447], ["Ca", 0.3201, 0.4134, 0.0731], ["O", 0.1815, 0.3944, 0.216], ["Ge", 0.5123, 0.1879, 0.1618], ["O", 0.1866, 0.7322, 0.0907], ["O", 0.7964, 0.1119, 0.8052], ["Ge", 0.4453, 0.7289, 0.7575], ["Ca", 0.5047, 0.9108, 0.5796], ["Ca", 0.3181, 0.0249, 0.7915], ["O", 0.5791, 0.49, 0.6203], ["O", 0.1729, 0.9343, 0.8528], ["Ca", 0.7393, 0.1411, 0.9797], ["O", 0.3683, 0.0045, 0.4412], ["O", 0.0126, 0.9952, 0.3863]]}, "structure_after_r2scan": {"lattice_angstrom": [[11.875, 0.057, -0.13], [0.057, 11.848, 0.139], [-0.13, 0.139, 12.107]], "sites_fractional": [["O", 0.5693, 0.6538, 0.8149], ["Ca", 0.0514, 0.0283, 0.9635], ["O", 0.2128, 0.7966, 0.3024], ["O", 0.0335, 0.1323, 0.8017], ["O", 0.9961, 0.8073, 0.1886], ["Ca", 0.2748, 0.124, 0.1051], ["Ca", 0.657, 0.4046, 0.9426], ["Ca", 0.4563, 0.4704, 0.7685], ["Ca", 0.174, 0.5381, 0.7695], ["O", 0.8937, 0.266, 0.6413], ["Ca", 0.3621, 0.7181, 0.1989], ["O", 0.76, 0.5043, 0.8253], ["O", 0.8149, 0.3117, 0.9811], ["O", 0.9192, 0.6435, 0.9886], ["O", 0.1808, 0.0742, 0.5708], ["Ge", 0.4881, 0.5824, 0.0391], ["Ca", 0.0917, 0.9481, 0.6952], ["O", 0.4224, 0.5389, 0.1682], ["Ge", 0.9827, 0.4149, 0.6191], ["O", 0.3328, 0.6372, 0.7901], ["Ca", 0.7218, 0.6642, 0.9335], ["Ca", 0.3531, 0.3873, 0.3221], ["Ca", 0.0189, 0.615, 0.1562], ["O", 0.4539, 0.4647, 0.9569], ["O", 0.6561, 0.942, 0.6659], ["O", 0.2869, 0.3867, 0.7281], ["Ge", 0.9078, 0.1421, 0.7238], ["Ca", 0.705, 0.2758, 0.4009], ["O", 0.2948, 0.1796, 0.9324], ["O", 0.6185, 0.65, 0.3701], ["Ca", 0.7654, 0.9144, 0.8145], ["Ca", 0.987, 0.0864, 0.224], ["O", 0.9194, 0.0289, 0.6292], ["O", 0.3939, 0.2738, 0.1673], ["O", 0.6327, 0.5617, 0.0658], ["Ca", 0.9444, 0.8072, 0.3719], ["O", 0.6546, 0.2297, 0.5689], ["Ca", 0.5279, 0.9013, 0.9967], ["O", 0.0884, 0.5356, 0.5977], ["O", 0.4625, 0.0609, 0.1319], ["Ca", 0.4927, 0.9951, 0.3132], ["O", 0.845, 0.7362, 0.7784], ["O", 0.9897, 0.6046, 0.3456], ["O", 0.4203, 0.8555, 0.8149], ["Ca", 0.9696, 0.6869, 0.6311], ["Ca", 0.607, 0.1214, 0.7191], ["Ca", 0.1644, 0.2757, 0.8304], ["Ca", 0.7733, 0.9262, 0.5342], ["O", 0.6144, 0.2547, 0.0802], ["O", 0.025, 0.4052, 0.7611], ["O", 0.52, 0.8233, 0.2305], ["Ca", 0.8358, 0.873, 0.0981], ["O", 0.5437, 0.0639, 0.8923], ["Ca", 0.4743, 0.228, 0.9323], ["Ca", 0.4979, 0.319, 0.555], ["O", 0.8571, 0.4933, 0.5854], ["O", 0.4675, 0.7297, 0.6149], ["Ge", 0.0899, 0.3536, 0.1093], ["Ge", 0.1389, 0.8363, 0.1767], ["O", 0.7764, 0.4325, 0.3055], ["O", 0.079, 0.7031, 0.8142], ["Ge", 0.6355, 0.7907, 0.3222], ["Ge", 0.319, 0.1128, 0.5345], ["Ca", 0.807, 0.5892, 0.4175], ["Ca", 0.176, 0.927, 0.4371], ["O", 0.9639, 0.4231, 0.1394], ["O", 0.4159, 0.0949, 0.6464], ["O", 0.7704, 0.8055, 0.2707], ["O", 0.094, 0.7982, 0.5423], ["O", 0.4307, 0.7173, 0.0189], ["Ca", 0.608, 0.5013, 0.2536], ["O", 0.574, 0.308, 0.8], ["Ca", 0.972, 0.4049, 0.3392], ["Ca", 0.725, 0.3645, 0.6872], ["O", 0.8291, 0.7466, 0.5185], ["O", 0.5288, 0.4035, 0.389], ["Ca", 0.9904, 0.1505, 0.4857], ["O", 0.9019, 0.2237, 0.3246], ["O", 0.1337, 0.4059, 0.9771], ["O", 0.6993, 0.8473, 0.9736], ["Ge", 0.9557, 0.7397, 0.8818], ["Ca", 0.2235, 0.3928, 0.5545], ["O", 0.9455, 0.8793, 0.9231], ["O", 0.612, 0.8922, 0.4261], ["Ca", 0.2501, 0.7736, 0.906], ["O", 0.8723, 0.0557, 0.0828], ["Ca", 0.8146, 0.3027, 0.1637], ["O", 0.3268, 0.2493, 0.4757], ["O", 0.0457, 0.3399, 0.5077], ["O", 0.5884, 0.1626, 0.2991], ["O", 0.0963, 0.2069, 0.1132], ["O", 0.1561, 0.977, 0.1357], ["Ca", 0.7036, 0.623, 0.6809], ["Ca", 0.9219, 0.4462, 0.915], ["Ca", 0.1553, 0.6404, 0.4457], ["Ca", 0.4834, 0.5817, 0.489], ["O", 0.306, 0.5223, 0.4451], ["Ca", 0.3116, 0.4154, 0.0635], ["O", 0.1842, 0.4129, 0.2071], ["Ge", 0.5208, 0.1927, 0.1737], ["O", 0.1916, 0.7325, 0.0883], ["O", 0.7891, 0.1122, 0.8011], ["Ge", 0.4492, 0.7236, 0.7594], ["Ca", 0.4975, 0.9113, 0.5805], ["Ca", 0.3499, 0.0327, 0.8179], ["O", 0.5761, 0.4858, 0.6216], ["O", 0.1895, 0.9443, 0.8543], ["Ca", 0.7419, 0.1394, 0.9752], ["O", 0.3607, 0.0043, 0.4441], ["O", 0.0081, 0.9895, 0.3824]]}, "run_times": ["r²SCAN and HSE06 on the channel's crystal in our DFT code (8 atoms): 40 s on 16 vCPUs (AMD EPYC).", "melt and quench of the insulator on the channel with PET-MAD, 10 runs (236 atoms): 780 to 1,781 s each on 16 vCPUs (AMD EPYC, Intel Xeon).", "r²SCAN relaxation of the stack in our DFT code, 10 runs (236 atoms): 218 to 435 s each on 16 vCPUs (AMD EPYC, Intel Xeon).", "melt, quench and vibrations of the glass with PET-MAD, on its energy's gradient, 6 runs (110 atoms): 3,558 to 3,874 s each on 4 vCPUs (AMD EPYC).", "r²SCAN relaxation of the glass in our DFT code, 6 runs (110 atoms): 79 to 271 s each on 16 vCPUs (AMD EPYC).", "levels of the glass in our DFT code, once with HSE06 and twice with dielectric-dependent PBE0, 6 runs (110 atoms): 296 to 1,236 s each on 16 vCPUs (AMD EPYC, Intel Xeon)."]}